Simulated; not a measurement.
{"formula": "MgGa2GeN4", "space_group": "I-42m", "property": "electric field gradients and quadrupole couplings", "method": {"name": "r²SCAN", "program": "dft", "known_error": "In our tests on 74 crystals, 83 quadrupole couplings of various elements lay typically 10% from the measured ones, and within 25% four times in five, though small ones can be far off."}, "notes": ["The gradients are for atoms at rest. Vzz is the tensor's principal value of largest size. A coupling is the size of eQVzz/h, for the isotope's tabulated quadrupole moment Q (Stone, IAEA, INDC(NDS)-0833, 2021).", "The remaining notes are on the crystal's structure and ground state.", "The gap in r²SCAN is typically 20 to 30% too narrow, by our tests."], "structure": {"cell": {"a": 4.574, "c": 8.815}, "sites": [["Mg", "2a", 0, 0, 0], ["Ga", "4d", 0, 0.5, 0.25], ["Ge", "2b", 0, 0, 0.5], ["N", "8i", 0.2319, 0.2319, 0.3742]], "relaxed_in": "r²SCAN", "starting_structure": "a calculated one from the Alexandria database"}, "values": {"sites": {"Mg": {"Vzz_1e21_V_per_m2": 1.01, "asymmetry": 0.0, "isotope": "25Mg", "quadrupole_coupling_size_MHz": 4.86, "highest_NQR_line_MHz": 1.46}, "Ga": {"Vzz_1e21_V_per_m2": 1.27, "asymmetry": 0.0, "Vzz_axis": "along c", "isotope": "69Ga", "quadrupole_coupling_size_MHz": 5.26, "highest_NQR_line_MHz": 2.63}, "Ge": {"Vzz_1e21_V_per_m2": -2.25, "asymmetry": 0.0, "isotope": "73Ge", "quadrupole_coupling_size_MHz": 10.7, "highest_NQR_line_MHz": 1.78}, "N": {"Vzz_1e21_V_per_m2": -4.44, "asymmetry": 0.4, "isotope": "14N", "quadrupole_coupling_size_MHz": 2.2, "highest_NQR_line_MHz": 1.87}}}, "ground_state": {"method": "r²SCAN", "program": "dft", "energy_above_hull_meV_per_atom": 24, "magnetic_order": "none"}, "notes_on_the_results": {"notes": ["By Löwdin's projections, Ga's p orbital along the axis of Vzz holds 0.51 electrons, and the two across it 0.50 each on average. These counts move charge from anions to cations, so they compare only between sites with like neighbours, and to about 0.03 electron. In our tests an imbalance of under 0.2 electron followed the gradient poorly."]}, "run_times": {"this_property": ["r²SCAN single point with electric field gradients (8 atoms, 432 k-points): 8 s on 4 vCPUs (AMD EPYC).", "r²SCAN single point (8 atoms, 432 k-points): 13 s on 4 vCPUs (AMD EPYC).", "Together these used 84 vCPU-seconds."]}}